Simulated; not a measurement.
{"material": "amorphous La₃₂Lu₃₀Al₂₀Hf₁₈ oxide", "nominal_atomic_percent": {"Al": 7.72, "Hf": 6.95, "La": 12.36, "Lu": 11.58, "O": 61.39}, "how_its_cells_were_made": "The learned potential PET-MAD-S 1.6 cooled 6 melts of about 101 atoms (starting temperature 4100 to 4400 K) at 91 to 280 K/ps, with its pressure corrected to DFT's, to 45% of their starting temperature, and then to 300 K in a few ps. VASP, in r²SCAN+rVV10 without spin, then relaxed each glass's atoms and volume at 0 K. Springs kept the hot anions from pairing. So fast a quench leaves more disorder than a real glass has, and the composition may really crystallise or unmix.", "cell": "Number 1 of 6. One cell's values scatter about the glass's.", "atoms_in_the_cell": {"Al": 8, "Hf": 7, "La": 12, "Lu": 12, "O": 62}, "structure": {"method": "A learned potential's quench, last relaxed in r²SCAN+rVV10 by our DFT code.", "cubic_cell_side_angstrom": 11.279, "positions_angstrom": {"Al": [[5.96, 5.97, 10.83], [5.42, 4.4, 8.45], [5.66, 5.99, 3.16], [2.1, 1.98, 9.38], [8.57, 5.72, 8.0], [4.46, 8.62, 9.55], [5.84, 3.47, 3.82], [6.7, 2.11, 6.61]], "Hf": [[2.47, 10.33, 7.88], [5.95, 10.53, 6.05], [3.52, 7.4, 1.59], [8.75, 3.34, 1.93], [9.84, 5.87, 10.82], [2.52, 4.3, 3.35], [0.14, 9.78, 5.06]], "La": [[2.46, 6.1, 9.2], [2.91, 3.26, 6.57], [7.67, 2.72, 9.68], [3.13, 7.68, 5.6], [11.24, 6.69, 2.83], [0.79, 3.64, 0.53], [2.08, 10.43, 0.19], [10.71, 2.83, 8.01], [8.37, 4.44, 5.35], [11.26, 1.89, 4.24], [4.73, 2.49, 0.67], [3.4, 0.21, 3.45]], "Lu": [[10.8, 8.41, 8.44], [7.94, 6.65, 1.77], [8.95, 11.03, 7.5], [10.2, 0.7, 11.13], [6.75, 10.49, 0.28], [0.28, 5.73, 5.98], [7.23, 0.67, 3.25], [8.5, 8.14, 5.24], [5.91, 8.97, 3.15], [9.5, 9.49, 1.75], [7.41, 8.29, 8.67], [5.1, 0.54, 8.97]], "O": [[9.89, 4.92, 7.22], [3.54, 8.32, 7.99], [7.37, 2.97, 0.69], [6.21, 3.52, 5.52], [0.97, 11.13, 3.77], [0.97, 9.75, 9.08], [1.89, 9.72, 6.09], [1.97, 1.1, 7.86], [9.83, 6.16, 4.63], [7.17, 4.76, 8.39], [0.91, 6.8, 7.7], [9.82, 7.5, 1.01], [7.88, 6.77, 6.8], [10.13, 8.96, 6.53], [3.07, 0.82, 1.4], [3.6, 10.31, 9.67], [9.27, 6.88, 9.14], [3.68, 1.84, 9.97], [2.32, 5.28, 5.22], [0.84, 1.53, 10.52], [9.05, 9.59, 9.1], [5.24, 4.47, 10.25], [7.38, 9.99, 4.3], [10.06, 8.93, 3.69], [9.78, 4.0, 10.08], [5.55, 2.66, 7.96], [4.46, 7.29, 3.45], [5.58, 2.05, 2.91], [2.15, 6.22, 2.27], [0.54, 4.11, 3.04], [5.49, 6.38, 1.3], [11.08, 10.28, 0.64], [6.29, 1.05, 10.63], [0.48, 3.4, 6.03], [10.32, 2.26, 1.34], [0.55, 5.88, 10.83], [4.0, 5.06, 7.68], [6.0, 9.65, 9.66], [1.68, 3.65, 8.9], [4.32, 11.02, 7.1], [6.91, 0.52, 7.61], [5.7, 10.81, 2.08], [8.48, 0.06, 1.27], [7.02, 7.1, 3.75], [7.07, 4.62, 3.03], [10.48, 0.23, 5.87], [4.65, 9.62, 4.79], [7.42, 8.7, 1.42], [8.44, 2.55, 6.85], [6.29, 1.0, 5.21], [9.42, 1.14, 9.17], [3.4, 7.81, 10.87], [3.08, 9.22, 2.06], [8.69, 2.38, 3.7], [9.63, 5.08, 1.55], [0.94, 7.68, 4.79], [7.69, 5.92, 11.1], [4.59, 4.66, 3.58], [2.63, 2.48, 4.3], [5.62, 7.15, 9.57], [7.36, 9.34, 6.84], [2.87, 3.75, 1.42]]}}, "density": {"method": "The volume that VASP's r²SCAN+rVV10 gave after the learned potential's quench.", "known_error": "It was 4% from the measured density (root mean square) in 45 oxide glasses and dense films.", "g_per_cm3": 7.2}, "thermal_conductivity": {"method": "Calculated by the harmonic theory of Allen and Feldman, in r²SCAN+rVV10 without spin, by our plane-wave PAW DFT code. That relaxed the cell's atoms again at its volume, to 0.003 eV/Å, and found its force constants by perturbation theory, at 500 eV and Γ. They were interpolated to 4×4×4 wavevectors, with the long-ranged forces of the Born charges. A mode's diffusivity sums its couplings to the others by the heat flux, and we gave that sum's delta function a Gaussian's standard deviation of 1 meV, which is four spacings of the lower half of the modes. The modes have Bose–Einstein statistics, and the structure is frozen at every temperature. Anharmonicity, the long free paths of sound waves, any electrons' heat and a film's interfaces are left out.", "known_error": "It usually reads low, and it failed its check on films. For about 55 bulk oxide glasses at room temperature, it gave a median 0.8 of the measured value, and 0.65 to 1.1 for eight in ten. About a quarter of those were measured as diffusivities, which we multiplied by our own heat capacities. For 19 oxide and nitride films the median was 0.8 too, but that range was 0.5 to 1.6, and it predicted the changes between one laboratory's films no better than assuming none. In–Zn and In–Ga–Zn oxides read 0.45 to 0.75, and no oxide of Hf or Zr could be checked. Other temperatures are nearly unchecked, and the cold values can be much lower still, as Si₃N₄'s was at 100 K.", "at_300_k_w_per_m_k": 0.706, "along_x_y_and_z_at_300_k_w_per_m_k": [0.686, 0.719, 0.714], "by_temperature_w_per_m_k": {"100 K": 0.375, "150 K": 0.504, "200 K": 0.596, "250 K": 0.661, "300 K": 0.706, "400 K": 0.761, "500 K": 0.791, "600 K": 0.809}}, "dielectric_response": {"method": "Perturbation theory in r²SCAN+rVV10 by our DFT code, on a shifted 2×2×2 mesh, with the ions' part from the harmonic modes at Γ. One soft mode can dominate that part in a cell.", "known_error": "These weren't themselves checked against measurements. In 356 oxide cells both constants were a median 2% above those of a method in VASP, whose static constant erred by about 25% against measured oxides. That one was 1.6 to 1.8 times too high for five of nine films with much La or Zr, and only 0.4 to 0.6 of the four highest measured constants, those of Nb₂O₅, SrTa₂O₆, LaLuO₃ and a bismuth borate.", "electronic_dielectric_constant": 3.86, "static_dielectric_constant": 17.8, "mean_born_charges_e": {"Al": 2.78, "Hf": 4.6, "La": 4.08, "Lu": 3.51, "O": -2.35}}, "notes_on_the_results": {"remarks": ["1 of the 6 melts showed Bragg peaks at first, and ended amorphous only when cooled again, faster."]}, "run_times": ["r²SCAN+rVV10 relaxation, perturbation theory with a field and Allen–Feldman sums in our DFT code (101 atoms): 936 s on 16 vCPUs (AMD EPYC)."]}